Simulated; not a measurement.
{"formula": "Hf3Zr3MnSb2", "space_group": "P-62m", "property": "relaxed structure and formation energy", "method": {"name": "r²SCAN", "program": "dft", "known_error": "On magnetic metals in our tests, it missed measured formation enthalpies by 0.08 eV per atom and volumes by 2% on average. Its competing phases and elements may have used any of our builds. Put on one zero, their energies agreed within 0.13 meV per atom in nine of ten, but about one magnetic run in fifty ended in another state."}, "notes": ["A learned potential took the relaxation's first steps, and DFT finished it. No distortion of lower symmetry was looked for, except any that an order of spins or orbitals brings, so the crystal may be unstable against one.", "The values with spin–orbit coupling rest on a further run, with no atom moved and the spins started along c. All the others leave it out.", "The hull is built from a list of measured and predicted phases of these elements, in the same method. Most of those were relaxed by a learned potential and then loosely by DFT, which in a few left the potential's cell as it was.", "In our tests the cohesive energies of 22 transition metals missed by 0.4 eV per atom on average, and a compound carries its elements' errors in proportion.", "The states at the Fermi level are averaged over about 0.1 eV.", "Our list of phases has no other structure of this formula, so none was compared.", "r²SCAN can give a metal moments that are too large, or that the real one lacks, and can choose the wrong order."], "structure": {"cell": {"a": 7.686, "c": 3.763}, "sites": [["Hf", "3f", 0.2396, 0, 0], ["Zr", "3g", 0.5997, 0, 0.5], ["Mn", "1b", 0, 0, 0.5], ["Sb", "2c", "1/3", "2/3", 0]], "relaxed_in": "r²SCAN", "before_relaxation": {"source": "a calculated one from the Open Quantum Materials Database", "space_group": "P-62m", "cell": {"a": 7.759, "c": 3.651}, "sites": [["Hf", "3f", 0.2374, 0, 0], ["Zr", "3g", 0.6011, 0, 0.5], ["Mn", "1b", 0, 0, 0.5], ["Sb", "2c", "1/3", "2/3", 0]]}}, "values": {"formation_energy_eV_per_atom": -0.532, "energy_above_hull_meV_per_atom": 0, "cohesive_energy_eV_per_atom": 5.47, "band_gap_eV": 0.0, "states_at_fermi_level_per_eV_per_atom": 0.44, "unenhanced_sommerfeld_coefficient_mJ_per_K2_per_mol_of_atoms": 1.03, "density_g_per_cm3": 9.55, "volume_Å3_per_atom": 21.39, "magnetic_order": "antiferromagnetic", "kind_of_order_is_decided_in_this_method": true, "net_moment_μB_per_formula_unit": 0.0, "formation_energy_with_spin_orbit_eV_per_atom": -0.534, "band_gap_with_spin_orbit_eV": 0.0, "states_at_fermi_level_with_spin_orbit_per_eV_per_atom": 0.45, "dimensions_of_bonding": 3, "is_polar": false, "nearest_neighbours_Å": {"Hf–Mn": 2.63, "Hf–Sb": 2.99, "Zr–Sb": 3.01}, "neighbours": {"Hf": "2 Mn at 2.63 Å (91° apart), 2 Sb at 2.99 Å, 4 Hf (2 at 3.19 and 2 at 3.76 Å) and 6 Zr (4 at 3.28 and 2 at 3.35 Å)", "Zr": "4 Sb at 3.01 Å, 1 Mn at 3.08 Å, 6 Hf (4 at 3.28 and 2 at 3.35 Å) and 2 Zr at 3.76 Å", "Mn": "6 Hf at 2.63 Å and 3 Zr at 3.08 Å", "Sb": "3 Hf at 2.99 Å and 6 Zr at 3.01 Å"}, "shortest_distances_of_other_pairs_Å": {"Mn–Mn": 3.76, "Sb–Sb": 3.76}, "lowest_mixture_of_other_formulas": [{"formula": "Zr2Sb", "space_group": "I4/mmm", "share_of_atoms": 0.5, "formation_energy_eV_per_atom": -0.745, "structure_is_from": "the Materials Project"}, {"formula": "Hf6MnSb2", "space_group": "P-62m", "share_of_atoms": 0.25, "formation_energy_eV_per_atom": -0.432, "structure_is_by_analogy": true}, {"formula": "HfMn2", "space_group": "P6_3/mmc", "share_of_atoms": 0.125, "formation_energy_eV_per_atom": -0.192, "structure_is_from": "the Materials Project"}, {"formula": "Hf", "share_of_atoms": 0.125}], "energy_above_that_mixture_meV_per_atom": -28}, "notes_on_the_results": {"notes": ["The formation energy is relative to hcp Hf, ω-Zr (lower in r²SCAN than its usual form), antiferromagnetic δ-Mn (lower in r²SCAN than its usual form) and rhombohedral Sb.", "The relaxed crystal is itself among the listed phases, one from OQMD."]}, "run_times": {"relaxation_and_ground_state": ["The learned potential PET-OMat, first guess at the structure, which DFT may not use (9 atoms): 9 s on 4 vCPUs (AMD EPYC).", "r²SCAN single point, 9 runs (9 atoms): from 16 s (275 k-points, light settings) to 54 s (637 k-points, spin-polarised) on 4 vCPUs (AMD EPYC), summing to 5.0 min.", "r²SCAN single point, 7 runs (spin-polarised): from 30 s (18 atoms, 150 k-points, light settings) to 1.9 min (36 atoms, 132 k-points, light settings) on 16 vCPUs, summing to 6.6 min.", "r²SCAN relaxation, 2 runs (spin-polarised): 21 s (9 atoms, 250 k-points, 6 steps) and 48 s (18 atoms, 120 k-points, 4 steps) on 16 vCPUs (AMD EPYC).", "r²SCAN single point with band energies (18 atoms, 312 k-points, bands at 128 k-points, spin-polarised): 3.1 min on 16 vCPUs (Intel Xeon).", "r²SCAN single point with density of states (18 atoms, 64 k-points, 512-point k-mesh for the density of states, spin-polarised): 61 s on 16 vCPUs (AMD EPYC).", "r²SCAN+SOC single point with density of states (18 atoms, 64 k-points, 512-point k-mesh for the density of states): 2.7 min on 16 vCPUs (AMD EPYC).", "Together these used 4.3 vCPU-hours."]}}